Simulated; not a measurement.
{"formula": "SrRhF5", "space_group": "P2_1/c", "property": "electric field gradients and quadrupole couplings", "method": {"name": "r²SCAN", "program": "dft", "known_error": "In our tests on 74 crystals, 83 quadrupole couplings of various elements lay typically 10% from the measured ones, and within 25% four times in five, though small ones can be far off."}, "notes": ["The gradients are for atoms at rest. Vzz is the tensor's principal value of largest size. A coupling is the size of eQVzz/h, for the isotope's tabulated quadrupole moment Q (Stone, IAEA, INDC(NDS)-0833, 2021). A site's number counts its element's sites in the structure's order.", "The remaining notes are on the crystal's structure and ground state.", "In our tests on compounds of Rh, Ir, Pd, Pt or Au with oxygen or a halogen, the gap in r²SCAN was typically 30 to 50% narrower than HSE06's, which may itself be too wide."], "caution": "Some of these results are doubtful; see the notes after them.", "structure": {"cell": {"a": 7.119, "b": 7.275, "c": 14.699, "beta": 95.84}, "sites": [["Sr", "4e", -0.0011, 0.1593, 0.1378], ["Sr", "4e", 0.3214, 0.164, 0.414], ["Rh", "4e", 0.1838, 0.6857, 0.1294], ["Rh", "4e", 0.4953, 0.6117, 0.336], ["F", "4e", 0.0158, 0.5017, 0.8919], ["F", "4e", 0.0212, 0.6812, 0.7089], ["F", "4e", 0.0411, 0.6705, 0.5331], ["F", "4e", 0.3035, 0.1735, 0.2429], ["F", "4e", 0.3063, 0.5193, 0.4139], ["F", "4e", 0.3001, 0.5359, 0.2344], ["F", "4e", 0.3097, 0.1839, 0.0664], ["F", "4e", 0.3434, 0.5678, 0.0429], ["F", "4e", 0.362, 0.6542, 0.8409], ["F", "4e", 0.4061, 0.6482, 0.6529]], "relaxed_in": "r²SCAN", "starting_structure": "a guess, made by putting other elements into another crystal's structure, and relaxing or resizing it with learned potentials"}, "values": {"sites": {"Sr1": {"Vzz_1e21_V_per_m2": -5.38, "asymmetry": 0.49, "Vzz_axis": "at 22° to its shortest bond (to F)", "isotope": "87Sr", "quadrupole_coupling_size_MHz": 39.7, "highest_NQR_line_MHz": 6.49}, "Sr2": {"Vzz_1e21_V_per_m2": 3.27, "asymmetry": 0.44, "Vzz_axis": "towards a neighbouring F", "isotope": "87Sr", "quadrupole_coupling_size_MHz": 24.1, "highest_NQR_line_MHz": 3.95}, "Rh1": {"Vzz_1e21_V_per_m2": 3.42, "asymmetry": 0.71}, "Rh2": {"Vzz_1e21_V_per_m2": -4.24, "asymmetry": 0.91}, "F1": {"Vzz_1e21_V_per_m2": 14.6, "asymmetry": 0.24}, "F2": {"Vzz_1e21_V_per_m2": 13.6, "asymmetry": 0.24}, "F3": {"Vzz_1e21_V_per_m2": 14.9, "asymmetry": 0.12}, "F4": {"Vzz_1e21_V_per_m2": 14.3, "asymmetry": 0.31}, "F5": {"Vzz_1e21_V_per_m2": 13.8, "asymmetry": 0.16}, "F6": {"Vzz_1e21_V_per_m2": 16.0, "asymmetry": 0.55}, "F7": {"Vzz_1e21_V_per_m2": 15.4, "asymmetry": 0.3}, "F8": {"Vzz_1e21_V_per_m2": 14.6, "asymmetry": 0.25}, "F9": {"Vzz_1e21_V_per_m2": 17.7, "asymmetry": 0.15}, "F10": {"Vzz_1e21_V_per_m2": 17.3, "asymmetry": 0.51}}}, "ground_state": {"method": "r²SCAN", "program": "dft", "energy_above_hull_meV_per_atom": 1, "magnetic_order": "none"}, "notes_on_the_results": {"notes": ["Where the asymmetry is near 1, Vzz's sign and axis say little."]}, "run_times": {"this_property": ["r²SCAN single point with electric field gradients (56 atoms, 60 k-points): 18 s on 16 vCPUs (AMD EPYC)."]}}